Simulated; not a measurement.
{"material": "amorphous Si₀.₈Ta₀.₂O₂.₁ on InAs", "family": "amorphous insulators on silicon, germanium and other cubic channels", "design": {"channel": "InAs", "host": "Si", "guest": "Ta", "share": 0.2, "nitrogen": 0}, "what": "one periodic stack of amorphous Si₀.₈Ta₀.₂O₂.₁ and InAs(001), with two interfaces", "formula": "In48Ta10As40O117Si40", "method": "A stack is periodic, with two abrupt interfaces on InAs(001), and has no native oxide, interlayer, hydrogen or fixed charge. Both of the channel's faces end in In. The insulator has just enough extra anions to take the electrons of the faces' cut bonds. The insulator was melted and quenched between the faces by the learned potential PET-MAD, with every mass set to 25 u, under restraints that keep the channel whole, its back bonds free of anions, the anions apart and the film unpolarised. Then r²SCAN relaxed it for up to about eight steps at one k-point, with the channel's inner planes held, and lined up the two sides by the potentials at their atoms. The insulator's edges are medians over 6 cells of the glass alone, which PET-MAD quenched and r²SCAN relaxed. They are from PBE0 with 1/ε∞ of exact exchange, in one snapshot of PET-MAD's zero-point and 300 K vibrations. The channel's edges are HSE06's at r²SCAN's lattice, with the valence edge raised as spin–orbit coupling raises r²SCAN's. The code is our DFT code, but for the channel's lattice and spin–orbit shift and the glass's ε∞, which are VASP's.", "check_against_measurements": {"summary": "This method failed its check, against internal photoemission from one group on 12 channels and photoemission from seven groups on silicon. Between channels, a change in the insulator's conduction edge over the channel's valence edge was 0.68 eV off (root mean square), where 0.5 was allowed and predicting no change gives 0.70. A change of insulator was 0.69 eV off for electrons, against 0.64, and 0.87 for holes, against 0.92. Without silica, both were about twice as far off as predicting no change. Against internal photoemission, the conduction edges of insulators other than silica lay 0.5 eV too low on silicon, on average, and 0.5 eV too high on germanium. Barriers for holes were 0.7 eV too high on average, and Al₂O₃'s and HfO₂'s on silicon 0.9 to 2.3 eV too high. Nine of the alloy channels weren't compared, SiGe among them. The channel's gap, which the barrier for electrons subtracts, is unchecked, as are the density, the permittivity and the bonds.", "properties": {}}, "caveats": ["The potential feels no long-range field, and it sets where the ions near the interface end up, and so the interface's dipole. Melting eight pairs again in r²SCAN moved their mean barriers by up to 0.7 eV, and the standard errors leave that out.", "A stack has a gap if r²SCAN gives it over 0.3 eV at its one k-point. The others are averaged in, and the mean is unsound if they are the majority.", "By our own rule, a cell is partly crystallised if its cations' strongest Bragg peak is over half a perfect crystal's. Glassy ones have 0.15 to 0.4 of it, and some lie between.", "The hybrid's gaps of these glasses can miss those of real films by about 2 eV either way. Silica's is 9.9 eV against a measured 8.9 (Afanas'ev and Stesmans, 2000)."], "this_stack": {"electron_barrier_ev": 5.197, "hole_barrier_ev": 2.812, "r2scan_gap_at_one_k_point_ev": 1.068}, "mean_of_all_stacks": {"electron_barrier_ev": 4.225, "hole_barrier_ev": 3.783, "percent_with_a_gap": 100.0}, "partly_crystallised": false, "strongest_bragg_peak_of_the_cations": 0.244, "mean_atom_of_the_channel_faces": {"bonds_to_insulator_anions": 2.125, "bonds_to_insulator_cations": 0.188, "bonds_along_the_face": 0.0, "share_with_under_four_bonds": 0.062}, "largest_force_left_ev_angstrom": 0.099, "quench_ps": 13.8, "structure_from_learned_potential": {"lattice_angstrom": [[12.219, 0.0, 0.0], [0.0, 12.219, 0.0], [0.0, 0.0, 33.02]], "sites_fractional": [["In", 0.9969, 0.9877, 0.4576], ["In", 0.2957, 0.2872, 0.4623], ["In", 0.9881, 0.4799, 0.4506], ["In", 0.278, 0.7533, 0.468], ["In", 0.5141, 0.0112, 0.4645], ["In", 0.7279, 0.2034, 0.4694], ["In", 0.5284, 0.4779, 0.4612], ["In", 0.7601, 0.7669, 0.4516], ["As", 0.1449, 0.38, 0.4144], ["As", 0.3747, 0.1257, 0.4183], ["As", 0.1441, 0.8705, 0.4189], ["As", 0.3925, 0.6166, 0.4217], ["As", 0.6386, 0.3489, 0.4134], ["As", 0.886, 0.135, 0.418], ["As", 0.63, 0.8953, 0.4101], ["As", 0.8763, 0.6263, 0.4114], ["In", 0.0085, 0.2558, 0.3698], ["In", 0.2518, 0.0022, 0.3701], ["In", 0.0086, 0.7556, 0.37], ["In", 0.2611, 0.5116, 0.3693], ["In", 0.4984, 0.2457, 0.369], ["In", 0.7634, 0.0145, 0.3681], ["In", 0.5048, 0.7535, 0.3712], ["In", 0.7468, 0.4935, 0.3694], ["As", 0.125, 0.125, 0.3238], ["As", 0.375, 0.375, 0.3238], ["As", 0.125, 0.625, 0.3238], ["As", 0.375, 0.875, 0.3238], ["As", 0.625, 0.125, 0.3238], ["As", 0.875, 0.375, 0.3238], ["As", 0.625, 0.625, 0.3238], ["As", 0.875, 0.875, 0.3238], ["In", 0.0, 0.0, 0.2775], ["In", 0.25, 0.25, 0.2775], ["In", 0.0, 0.5, 0.2775], ["In", 0.25, 0.75, 0.2775], ["In", 0.5, 0.0, 0.2775], ["In", 0.75, 0.25, 0.2775], ["In", 0.5, 0.5, 0.2775], ["In", 0.75, 0.75, 0.2775], ["As", 0.125, 0.375, 0.2313], ["As", 0.375, 0.125, 0.2313], ["As", 0.125, 0.875, 0.2313], ["As", 0.375, 0.625, 0.2313], ["As", 0.625, 0.375, 0.2313], ["As", 0.875, 0.125, 0.2313], ["As", 0.625, 0.875, 0.2313], ["As", 0.875, 0.625, 0.2313], ["In", 0.0, 0.25, 0.185], ["In", 0.25, 0.0, 0.185], ["In", 0.0, 0.75, 0.185], ["In", 0.25, 0.5, 0.185], ["In", 0.5, 0.25, 0.185], ["In", 0.75, 0.0, 0.185], ["In", 0.5, 0.75, 0.185], ["In", 0.75, 0.5, 0.185], ["As", 0.125, 0.125, 0.1388], ["As", 0.375, 0.375, 0.1388], ["As", 0.125, 0.625, 0.1388], ["As", 0.375, 0.875, 0.1388], ["As", 0.625, 0.125, 0.1388], ["As", 0.875, 0.375, 0.1388], ["As", 0.625, 0.625, 0.1388], ["As", 0.875, 0.875, 0.1388], ["In", 0.9868, 0.0139, 0.0948], ["In", 0.2431, 0.2554, 0.0944], ["In", 0.0024, 0.4975, 0.0965], ["In", 0.2428, 0.7547, 0.0957], ["In", 0.511, 0.9935, 0.0951], ["In", 0.7414, 0.257, 0.0901], ["In", 0.4912, 0.5138, 0.0916], ["In", 0.7449, 0.7498, 0.0925], ["As", 0.1089, 0.37, 0.0489], ["As", 0.3952, 0.1408, 0.0575], ["As", 0.1214, 0.8915, 0.0538], ["As", 0.3371, 0.6188, 0.0473], ["As", 0.6347, 0.4041, 0.0419], ["As", 0.8614, 0.1217, 0.0429], ["As", 0.6112, 0.8647, 0.0434], ["As", 0.8774, 0.6182, 0.0523], ["In", 0.9902, 0.248, 0.9991], ["In", 0.2613, 0.0198, 0.0187], ["In", 0.9965, 0.7596, 0.0148], ["In", 0.1944, 0.5065, 0.9962], ["In", 0.4558, 0.3144, 0.0159], ["In", 0.7519, 0.9756, 0.9986], ["In", 0.4461, 0.7615, 0.0059], ["In", 0.7936, 0.4984, 0.9927], ["O", 0.6911, 0.212, 0.702], ["O", 0.8985, 0.8978, 0.675], ["O", 0.9052, 0.8396, 0.4759], ["O", 0.6701, 0.4937, 0.4915], ["Si", 0.9614, 0.1281, 0.7768], ["Si", 0.0961, 0.7119, 0.9309], ["O", 0.2148, 0.0287, 0.9441], ["O", 0.4016, 0.357, 0.708], ["Si", 0.1669, 0.1536, 0.9515], ["O", 0.7645, 0.2656, 0.527], ["O", 0.8978, 0.4167, 0.5695], ["Si", 0.1981, 0.1959, 0.7936], ["O", 0.8117, 0.6323, 0.8483], ["O", 0.513, 0.6329, 0.9752], ["O", 0.0754, 0.5923, 0.7274], ["O", 0.1806, 0.7405, 0.5866], ["O", 0.7503, 0.8016, 0.9118], ["O", 0.6404, 0.7054, 0.6103], ["Ta", 0.5785, 0.3885, 0.8691], ["O", 0.5608, 0.1627, 0.4939], ["O", 0.1852, 0.1663, 0.0003], ["O", 0.2141, 0.3122, 0.514], ["O", 0.8639, 0.4241, 0.8379], ["O", 0.9656, 0.7349, 0.9247], ["Si", 0.9468, 0.882, 0.7961], ["O", 0.4517, 0.2917, 0.8843], ["O", 0.4921, 0.7111, 0.5422], ["Ta", 0.7836, 0.4477, 0.5255], ["Si", 0.7132, 0.9754, 0.5266], ["Si", 0.4002, 0.5405, 0.8069], ["O", 0.4639, 0.2355, 0.9601], ["O", 0.425, 0.8461, 0.4844], ["Si", 0.2752, 0.5844, 0.8858], ["O", 0.2729, 0.4536, 0.8969], ["O", 0.3434, 0.8993, 0.9001], ["Ta", 0.9996, 0.3439, 0.8306], ["O", 0.4466, 0.3486, 0.4933], ["O", 0.4356, 0.641, 0.6176], ["O", 0.2865, 0.9865, 0.6887], ["O", 0.9051, 0.5178, 0.9074], ["O", 0.6529, 0.7701, 0.8399], ["O", 0.7052, 0.6614, 0.7752], ["O", 0.7521, 0.0028, 0.7203], ["O", 0.6582, 0.0772, 0.9604], ["Si", 0.195, 0.051, 0.6619], ["O", 0.7065, 0.0705, 0.5599], ["Si", 0.3077, 0.373, 0.7403], ["O", 0.554, 0.2812, 0.564], ["O", 0.0613, 0.8625, 0.8226], ["O", 0.8465, 0.5898, 0.5377], ["O", 0.086, 0.8087, 0.6546], ["O", 0.0114, 0.3459, 0.8888], ["O", 0.092, 0.4518, 0.9509], ["O", 0.6199, 0.7232, 0.4816], ["Si", 0.4101, 0.6999, 0.6616], ["O", 0.0936, 0.1336, 0.7721], ["O", 0.6988, 0.4772, 0.8839], ["Si", 0.838, 0.5145, 0.66], ["O", 0.4847, 0.0682, 0.8966], ["O", 0.6742, 0.4576, 0.5697], ["O", 0.8904, 0.6075, 0.7605], ["O", 0.4938, 0.466, 0.921], ["Si", 0.8201, 0.5136, 0.869], ["Si", 0.7548, 0.7158, 0.8161], ["O", 0.0751, 0.0125, 0.6794], ["O", 0.4753, 0.1359, 0.6921], ["O", 0.9329, 0.2165, 0.8131], ["O", 0.447, 0.6399, 0.779], ["O", 0.1671, 0.1178, 0.5405], ["Si", 0.3716, 0.6973, 0.7441], ["Si", 0.2637, 0.9059, 0.9379], ["O", 0.0666, 0.6514, 0.8028], ["O", 0.2997, 0.7709, 0.6528], ["O", 0.9141, 0.1323, 0.5595], ["Si", 0.1812, 0.7343, 0.6356], ["O", 0.1705, 0.69, 0.5091], ["O", 0.271, 0.2571, 0.7604], ["O", 0.1086, 0.6646, 0.9777], ["O", 0.6981, 0.1422, 0.7773], ["Si", 0.1024, 0.6945, 0.5507], ["Si", 0.49, 0.5988, 0.9293], ["O", 0.75, 0.4256, 0.6457], ["O", 0.984, 0.955, 0.607], ["O", 0.3943, 0.8252, 0.7334], ["O", 0.3836, 0.6278, 0.7019], ["Si", 0.5343, 0.7941, 0.5066], ["O", 0.2089, 0.1836, 0.6659], ["Ta", 0.5689, 0.1633, 0.9285], ["Si", 0.9265, 0.8635, 0.5247], ["Si", 0.0143, 0.5692, 0.7698], ["O", 0.34, 0.4515, 0.7791], ["O", 0.5782, 0.6622, 0.9016], ["O", 0.3909, 0.0248, 0.7577], ["O", 0.9216, 0.0097, 0.7932], ["O", 0.8978, 0.3758, 0.9653], ["O", 0.1589, 0.8289, 0.9322], ["O", 0.5467, 0.3352, 0.646], ["O", 0.2115, 0.9056, 0.7581], ["Si", 0.6359, 0.7743, 0.8878], ["O", 0.0508, 0.5782, 0.5658], ["O", 0.3759, 0.1802, 0.5336], ["O", 0.8414, 0.8153, 0.8104], ["Si", 0.7909, 0.1747, 0.5632], ["O", 0.0086, 0.9704, 0.5222], ["Si", 0.3207, 0.9369, 0.7322], ["O", 0.6337, 0.2982, 0.8293], ["O", 0.1999, 0.4237, 0.7184], ["O", 0.2805, 0.112, 0.8175], ["Si", 0.8399, 0.7495, 0.9427], ["Ta", 0.532, 0.2637, 0.6989], ["O", 0.2499, 0.6933, 0.7625], ["O", 0.8621, 0.843, 0.9794], ["O", 0.1588, 0.6085, 0.6502], ["Si", 0.9241, 0.5449, 0.576], ["O", 0.1836, 0.0249, 0.6135], ["Ta", 0.1042, 0.494, 0.6821], ["Ta", 0.3533, 0.3462, 0.9236], ["O", 0.5923, 0.9128, 0.5209], ["Si", 0.7549, 0.1326, 0.732], ["O", 0.3645, 0.6382, 0.9171], ["Si", 0.7883, 0.6598, 0.7356], ["Ta", 0.0541, 0.0722, 0.5776], ["Si", 0.9817, 0.4222, 0.9277], ["O", 0.9919, 0.7699, 0.5479], ["O", 0.7393, 0.0288, 0.4829], ["O", 0.7777, 0.7869, 0.7223], ["O", 0.5533, 0.8744, 0.8965], ["O", 0.133, 0.3801, 0.6437], ["O", 0.313, 0.595, 0.8397], ["O", 0.8772, 0.3979, 0.4816], ["Si", 0.3988, 0.0617, 0.8039], ["O", 0.803, 0.8848, 0.5416], ["O", 0.4283, 0.9553, 0.8324], ["O", 0.3379, 0.4009, 0.9796], ["Si", 0.5966, 0.2175, 0.7917], ["O", 0.4992, 0.1442, 0.8113], ["O", 0.0389, 0.1742, 0.9457], ["O", 0.886, 0.5851, 0.621], ["Si", 0.4535, 0.9474, 0.8796], ["O", 0.8863, 0.1606, 0.7386], ["O", 0.0266, 0.445, 0.7872], ["O", 0.775, 0.5898, 0.6944], ["O", 0.1567, 0.6373, 0.8971], ["O", 0.6933, 0.8896, 0.6572], ["Si", 0.6025, 0.8119, 0.6394], ["O", 0.2477, 0.2348, 0.9258], ["O", 0.5517, 0.2952, 0.7574], ["O", 0.3331, 0.8852, 0.9805], ["Si", 0.4903, 0.2467, 0.524], ["Si", 0.2514, 0.2207, 0.5463], ["O", 0.1451, 0.2816, 0.8258], ["O", 0.757, 0.2303, 0.6055], ["Si", 0.1645, 0.2601, 0.6288], ["O", 0.056, 0.1992, 0.6102], ["O", 0.4965, 0.4841, 0.8348], ["O", 0.5229, 0.7635, 0.6746], ["O", 0.6533, 0.2739, 0.9091], ["Si", 0.7803, 0.8957, 0.6946], ["O", 0.9497, 0.4653, 0.6808], ["Ta", 0.656, 0.3473, 0.608], ["O", 0.2528, 0.2666, 0.5921], ["O", 0.5115, 0.8475, 0.6043], ["Si", 0.5172, 0.716, 0.5897], ["Si", 0.012, 0.9189, 0.6534], ["O", 0.7885, 0.6407, 0.9613], ["Ta", 0.1277, 0.784, 0.7781], ["O", 0.9947, 0.8273, 0.7533]]}, "structure_after_r2scan": {"lattice_angstrom": [[12.219, 0.0, 0.0], [0.0, 12.219, 0.0], [0.0, 0.0, 33.02]], "sites_fractional": [["In", 0.9944, 0.9789, 0.4585], ["In", 0.2995, 0.2841, 0.461], ["In", 0.9869, 0.4762, 0.4536], ["In", 0.2799, 0.75, 0.4671], ["In", 0.5097, 0.0058, 0.4628], ["In", 0.7392, 0.1914, 0.4688], ["In", 0.5344, 0.4727, 0.461], ["In", 0.7615, 0.7573, 0.4523], ["As", 0.1461, 0.381, 0.4155], ["As", 0.3735, 0.1213, 0.4169], ["As", 0.1441, 0.8666, 0.4187], ["As", 0.3964, 0.6131, 0.4215], ["As", 0.6427, 0.3406, 0.4132], ["As", 0.8927, 0.1285, 0.4167], ["As", 0.6349, 0.8925, 0.4111], ["As", 0.877, 0.6192, 0.4113], ["In", 0.0106, 0.2578, 0.3702], ["In", 0.2493, 0.9997, 0.3699], ["In", 0.0069, 0.753, 0.3708], ["In", 0.2612, 0.5119, 0.3698], ["In", 0.4977, 0.245, 0.3693], ["In", 0.7635, 0.0136, 0.3681], ["In", 0.506, 0.754, 0.3721], ["In", 0.7434, 0.4897, 0.37], ["As", 0.125, 0.125, 0.3238], ["As", 0.375, 0.375, 0.3238], ["As", 0.125, 0.625, 0.3238], ["As", 0.375, 0.875, 0.3238], ["As", 0.625, 0.125, 0.3238], ["As", 0.875, 0.375, 0.3238], ["As", 0.625, 0.625, 0.3238], ["As", 0.875, 0.875, 0.3238], ["In", 0.0, 0.0, 0.2775], ["In", 0.25, 0.25, 0.2775], ["In", 0.0, 0.5, 0.2775], ["In", 0.25, 0.75, 0.2775], ["In", 0.5, 0.0, 0.2775], ["In", 0.75, 0.25, 0.2775], ["In", 0.5, 0.5, 0.2775], ["In", 0.75, 0.75, 0.2775], ["As", 0.125, 0.375, 0.2313], ["As", 0.375, 0.125, 0.2313], ["As", 0.125, 0.875, 0.2313], ["As", 0.375, 0.625, 0.2313], ["As", 0.625, 0.375, 0.2313], ["As", 0.875, 0.125, 0.2313], ["As", 0.625, 0.875, 0.2313], ["As", 0.875, 0.625, 0.2313], ["In", 0.0, 0.25, 0.185], ["In", 0.25, 0.0, 0.185], ["In", 0.0, 0.75, 0.185], ["In", 0.25, 0.5, 0.185], ["In", 0.5, 0.25, 0.185], ["In", 0.75, 0.0, 0.185], ["In", 0.5, 0.75, 0.185], ["In", 0.75, 0.5, 0.185], ["As", 0.125, 0.125, 0.1388], ["As", 0.375, 0.375, 0.1388], ["As", 0.125, 0.625, 0.1388], ["As", 0.375, 0.875, 0.1388], ["As", 0.625, 0.125, 0.1388], ["As", 0.875, 0.375, 0.1388], ["As", 0.625, 0.625, 0.1388], ["As", 0.875, 0.875, 0.1388], ["In", 0.988, 0.0118, 0.0932], ["In", 0.2433, 0.254, 0.0937], ["In", 0.0014, 0.4984, 0.095], ["In", 0.2443, 0.752, 0.0942], ["In", 0.5117, 0.9925, 0.0941], ["In", 0.7428, 0.2548, 0.0893], ["In", 0.4921, 0.5133, 0.0904], ["In", 0.7443, 0.7493, 0.0913], ["As", 0.1069, 0.3659, 0.0475], ["As", 0.3935, 0.138, 0.0559], ["As", 0.1188, 0.8851, 0.0513], ["As", 0.3358, 0.6138, 0.0447], ["As", 0.6351, 0.4019, 0.0407], ["As", 0.8594, 0.1176, 0.0408], ["As", 0.6089, 0.8614, 0.0412], ["As", 0.8732, 0.6154, 0.0497], ["In", 0.989, 0.2436, 0.9964], ["In", 0.2621, 0.0121, 0.0173], ["In", 0.9923, 0.7553, 0.0106], ["In", 0.1903, 0.4982, 0.9929], ["In", 0.4559, 0.3107, 0.014], ["In", 0.7494, 0.9707, 0.9955], ["In", 0.4446, 0.7563, 0.0021], ["In", 0.7918, 0.4924, 0.9889], ["O", 0.685, 0.1962, 0.6991], ["O", 0.9033, 0.9108, 0.6753], ["O", 0.9099, 0.826, 0.4755], ["O", 0.6811, 0.487, 0.4881], ["Si", 0.9574, 0.1158, 0.7731], ["Si", 0.0909, 0.7032, 0.9276], ["O", 0.208, 0.0216, 0.9374], ["O", 0.3964, 0.3413, 0.7035], ["Si", 0.1642, 0.1448, 0.9486], ["O", 0.7725, 0.2513, 0.5269], ["O", 0.9061, 0.4021, 0.5657], ["Si", 0.1952, 0.1779, 0.7903], ["O", 0.8069, 0.6199, 0.8443], ["O", 0.5119, 0.6322, 0.9694], ["O", 0.0772, 0.5719, 0.7229], ["O", 0.1815, 0.7298, 0.5865], ["O", 0.7461, 0.7912, 0.907], ["O", 0.6364, 0.6903, 0.6063], ["Ta", 0.5764, 0.3747, 0.8659], ["O", 0.5695, 0.1542, 0.49], ["O", 0.1837, 0.1531, 0.9974], ["O", 0.2165, 0.2942, 0.5127], ["O", 0.8629, 0.4131, 0.8335], ["O", 0.9611, 0.7268, 0.92], ["Si", 0.9505, 0.8725, 0.7944], ["O", 0.4493, 0.2784, 0.8827], ["O", 0.488, 0.7055, 0.5391], ["Ta", 0.7892, 0.4309, 0.5229], ["Si", 0.7212, 0.9632, 0.5256], ["Si", 0.3937, 0.5239, 0.8041], ["O", 0.4652, 0.2321, 0.9584], ["O", 0.4276, 0.8444, 0.4821], ["Si", 0.2712, 0.574, 0.8825], ["O", 0.27, 0.4447, 0.8953], ["O", 0.336, 0.8825, 0.8971], ["Ta", 0.9994, 0.3325, 0.8273], ["O", 0.4518, 0.3392, 0.4912], ["O", 0.429, 0.6366, 0.6142], ["O", 0.3014, 0.9689, 0.6864], ["O", 0.9022, 0.5078, 0.9036], ["O", 0.6536, 0.7626, 0.8345], ["O", 0.7101, 0.6518, 0.7697], ["O", 0.7381, 0.986, 0.7177], ["O", 0.6518, 0.0679, 0.9575], ["Si", 0.2109, 0.0335, 0.6594], ["O", 0.7131, 0.0574, 0.5591], ["Si", 0.3052, 0.3536, 0.7374], ["O", 0.5583, 0.2674, 0.561], ["O", 0.0626, 0.8559, 0.8221], ["O", 0.8595, 0.5721, 0.5318], ["O", 0.0794, 0.7885, 0.6546], ["O", 0.0095, 0.3356, 0.8854], ["O", 0.0877, 0.4412, 0.9481], ["O", 0.6149, 0.7134, 0.4782], ["Si", 0.4095, 0.6909, 0.6596], ["O", 0.0899, 0.1189, 0.7679], ["O", 0.6976, 0.4626, 0.8804], ["Si", 0.8452, 0.5021, 0.655], ["O", 0.4739, 0.0524, 0.8965], ["O", 0.6796, 0.4418, 0.5655], ["O", 0.8979, 0.5977, 0.7586], ["O", 0.4922, 0.4568, 0.9183], ["Si", 0.8179, 0.5012, 0.8648], ["Si", 0.7557, 0.705, 0.8116], ["O", 0.0923, 0.9951, 0.6776], ["O", 0.47, 0.123, 0.6818], ["O", 0.929, 0.2091, 0.8073], ["O", 0.443, 0.6241, 0.7774], ["O", 0.1763, 0.0966, 0.5375], ["Si", 0.3735, 0.6846, 0.7417], ["Si", 0.2564, 0.8987, 0.9347], ["O", 0.0752, 0.6451, 0.7984], ["O", 0.2966, 0.7602, 0.6532], ["O", 0.9219, 0.1181, 0.56], ["Si", 0.1797, 0.7197, 0.6355], ["O", 0.1748, 0.6836, 0.508], ["O", 0.2725, 0.2371, 0.7578], ["O", 0.1005, 0.6543, 0.9742], ["O", 0.6943, 0.1285, 0.7749], ["Si", 0.1078, 0.6823, 0.5499], ["Si", 0.4886, 0.5908, 0.9242], ["O", 0.754, 0.4162, 0.6412], ["O", 0.9952, 0.9394, 0.606], ["O", 0.4048, 0.8117, 0.7326], ["O", 0.3885, 0.6158, 0.6994], ["Si", 0.5352, 0.7887, 0.5045], ["O", 0.2242, 0.1661, 0.6632], ["Ta", 0.5621, 0.1524, 0.9252], ["Si", 0.9302, 0.8479, 0.5247], ["Si", 0.0227, 0.5593, 0.7669], ["O", 0.3373, 0.4352, 0.7753], ["O", 0.5774, 0.6475, 0.8946], ["O", 0.4054, 0.0149, 0.7552], ["O", 0.9187, 0.9988, 0.7914], ["O", 0.8938, 0.3672, 0.9618], ["O", 0.152, 0.8204, 0.9308], ["O", 0.549, 0.3284, 0.6431], ["O", 0.2249, 0.9005, 0.758], ["Si", 0.633, 0.7623, 0.8823], ["O", 0.0605, 0.5619, 0.5621], ["O", 0.3831, 0.1637, 0.5272], ["O", 0.8464, 0.801, 0.8063], ["Si", 0.7987, 0.1605, 0.5635], ["O", 0.0122, 0.9549, 0.522], ["Si", 0.3342, 0.925, 0.7308], ["O", 0.63, 0.2919, 0.8236], ["O", 0.1936, 0.3991, 0.717], ["O", 0.2778, 0.0932, 0.8136], ["Si", 0.8361, 0.7429, 0.9384], ["Ta", 0.5265, 0.2476, 0.694], ["O", 0.248, 0.6859, 0.7561], ["O", 0.8586, 0.8378, 0.9746], ["O", 0.1632, 0.5917, 0.6475], ["Si", 0.9334, 0.5302, 0.5717], ["O", 0.1963, 0.0076, 0.6111], ["Ta", 0.109, 0.4742, 0.6783], ["Ta", 0.353, 0.3386, 0.9222], ["O", 0.5995, 0.9036, 0.5181], ["Si", 0.7482, 0.1158, 0.7293], ["O", 0.3636, 0.63, 0.9115], ["Si", 0.7988, 0.6475, 0.7319], ["Ta", 0.0648, 0.0561, 0.5766], ["Si", 0.9783, 0.412, 0.9241], ["O", 0.994, 0.7528, 0.5473], ["O", 0.7578, 0.0172, 0.4831], ["O", 0.7951, 0.7739, 0.7175], ["O", 0.5473, 0.8585, 0.8927], ["O", 0.1524, 0.3649, 0.6394], ["O", 0.303, 0.579, 0.8355], ["O", 0.8758, 0.375, 0.4766], ["Si", 0.3997, 0.0483, 0.8021], ["O", 0.8062, 0.8683, 0.5409], ["O", 0.4245, 0.94, 0.83], ["O", 0.3367, 0.3961, 0.9779], ["Si", 0.5913, 0.2022, 0.7891], ["O", 0.499, 0.1303, 0.8126], ["O", 0.0364, 0.1694, 0.9432], ["O", 0.891, 0.5736, 0.6159], ["Si", 0.4466, 0.9327, 0.8776], ["O", 0.8808, 0.1408, 0.7343], ["O", 0.0337, 0.437, 0.7864], ["O", 0.7884, 0.5766, 0.6907], ["O", 0.1538, 0.6296, 0.8939], ["O", 0.7047, 0.8674, 0.6526], ["Si", 0.6059, 0.7982, 0.6358], ["O", 0.2463, 0.2285, 0.9247], ["O", 0.5378, 0.2684, 0.7533], ["O", 0.3275, 0.8817, 0.9773], ["Si", 0.4962, 0.2349, 0.5207], ["Si", 0.2597, 0.2002, 0.5432], ["O", 0.1419, 0.2633, 0.8224], ["O", 0.7596, 0.2167, 0.6051], ["Si", 0.1821, 0.2429, 0.6262], ["O", 0.0716, 0.1846, 0.6076], ["O", 0.4885, 0.4688, 0.8326], ["O", 0.5236, 0.7546, 0.671], ["O", 0.6502, 0.2561, 0.9029], ["Si", 0.7843, 0.885, 0.6918], ["O", 0.9563, 0.4449, 0.673], ["Ta", 0.6591, 0.3342, 0.6054], ["O", 0.2699, 0.2436, 0.5891], ["O", 0.5162, 0.8403, 0.6012], ["Si", 0.5132, 0.7089, 0.5866], ["Si", 0.0186, 0.907, 0.6532], ["O", 0.7867, 0.6349, 0.9581], ["Ta", 0.136, 0.7821, 0.7775], ["O", 0.0057, 0.8237, 0.7513]]}, "definitions": "The barrier for holes is the channel's valence edge less the insulator's, and that for electrons is the insulator's conduction edge less the channel's. By our own rule, the glass's valence edge passes over one filled level for every 20 anions, which in oxides usually puts it 0.2 to 0.7 eV under the highest, and with nitrogen can put it further. Its conduction edge passes over up to as many empty levels that are spread over fewer than ten atoms.", "run_times": ["r²SCAN and HSE06 on the channel's crystal in our DFT code (8 atoms): 52 s on 16 vCPUs (AMD EPYC).", "melt, quench and vibrations of the glass with PET-MAD, 6 runs (124 atoms): 1,035 to 2,204 s each on 4 vCPUs (AMD EPYC, Intel Xeon).", "r²SCAN relaxation of the glass in our DFT code, 6 runs (124 atoms): 179 to 843 s each on 16 vCPUs (AMD EPYC).", "levels of the glass in our DFT code, once with HSE06 and twice with dielectric-dependent PBE0, 6 runs (124 atoms): 319 to 1,192 s each on 16 vCPUs (AMD EPYC, Intel Xeon).", "melt and quench of the insulator on the channel with PET-MAD, 10 runs (255 atoms): 1,071 to 1,576 s each on 16 vCPUs (AMD EPYC).", "r²SCAN relaxation of the stack in our DFT code, 10 runs (255 atoms): 406 to 662 s each on 16 vCPUs (AMD EPYC, Intel Xeon)."]}